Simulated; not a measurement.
{"formula": "Ba3In2O5Te", "space_group": "P4/mmm", "property": "relaxed structure and formation energy", "method": {"name": "r²SCAN", "program": "dft", "known_error": "On oxides and halides in our tests, it missed measured formation enthalpies by 0.07 eV per atom and volumes by 1% on average. Its competing phases and elements may have used any of our builds. Put on one zero, their energies agreed within 0.13 meV per atom in nine of ten, but about one magnetic run in fifty ended in another state."}, "notes": ["The hull is built from a list of measured and predicted phases of these elements, in the same method. Most of those were relaxed by a learned potential and then loosely by DFT, which in a few left the potential's cell as it was.", "A label such as Ba1 counts that element's sites, in the structure's order.", "Our list of phases has no other structure of this formula, so none was compared.", "The gap of an oxide of Zn, Cd, In or tetravalent Sn in r²SCAN is often half the real one.", "With spin–orbit coupling a gap in r²SCAN is usually too narrow, so it needn't be nearer the real one than the gap without."], "caution": "Some of these results are doubtful; see the notes after them.", "structure": {"cell": {"a": 4.266, "c": 11.963}, "sites": [["Ba", "1a", 0, 0, 0], ["Ba", "2g", 0, 0, 0.3347], ["In", "2h", 0.5, 0.5, 0.1727], ["O", "1c", 0.5, 0.5, 0], ["O", "4i", 0, 0.5, 0.1942], ["Te", "1d", 0.5, 0.5, 0.5]], "relaxed_in": "r²SCAN", "before_relaxation": {"source": "a calculated one, made by putting other elements into a structure from the Materials Project or the Crystallography Open Database and relaxing it with the learned potential PET-OMat", "space_group": "P4/mmm", "cell": {"a": 4.32, "c": 12.066}, "sites": [["Ba", "1a", 0, 0, 0], ["Ba", "2g", 0, 0, 0.3353], ["In", "2h", 0.5, 0.5, 0.1734], ["O", "1c", 0.5, 0.5, 0], ["O", "4i", 0, 0.5, 0.1966], ["Te", "1d", 0.5, 0.5, 0.5]]}}, "values": {"formation_energy_eV_per_atom": -2.293, "energy_above_hull_meV_per_atom": 0, "cohesive_energy_eV_per_atom": 4.78, "band_gap_eV": 0.25, "gap_is_direct": true, "least_direct_gap_eV": 0.25, "density_g_per_cm3": 6.48, "volume_Å3_per_atom": 19.79, "magnetic_order": "none", "formation_energy_with_spin_orbit_eV_per_atom": -2.291, "band_gap_with_spin_orbit_eV": 0.0, "states_at_fermi_level_with_spin_orbit_per_eV_per_atom": 0.007, "dimensions_of_bonding": 3, "is_polar": false, "nearest_neighbours_Å": {"In–O": 2.07, "Ba–O": 2.72, "Ba–Te": 3.61}, "neighbours": {"Ba1": "12 O (4 at 3.02 and 8 at 3.15 Å) [BaO₁₂ cuboctahedron]", "Ba2": "4 O at 2.72 Å, 4 In at 3.59 Å and 4 Te at 3.61 Å [BaO₄Te₄ square antiprism]", "In": "5 O (1 at 2.07 and 4 at 2.15 Å) [InO₅ square pyramid]", "O1": "2 In at 2.07 Å (180° apart) and 4 Ba at 3.02 Å", "O2": "2 In at 2.15 Å (166° apart) and 4 Ba (2 at 2.72 and 2 at 3.15 Å)", "Te": "8 Ba at 3.61 Å"}, "shortest_distances_of_other_pairs_Å": {"Ba–Ba": 3.95}, "lowest_mixture_of_other_formulas": [{"formula": "BaIn2O4", "space_group": "P2_1/m", "share_of_atoms": 0.636, "formation_energy_eV_per_atom": -2.17, "structure_is_from": "OQMD"}, {"formula": "Ba2OTe", "space_group": "P4/nmm", "share_of_atoms": 0.364, "formation_energy_eV_per_atom": -2.486, "structure_is_from": "the Materials Project"}], "energy_above_that_mixture_meV_per_atom": -8}, "notes_on_the_results": {"notes": ["A learned potential took the relaxation's first steps, and DFT finished it. Its relaxation looked for no distortion of lower symmetry, except any that an order of spins or orbitals brings. A separate calculation of its harmonic phonons, in the same method, gave an imaginary mode. That may mean that the crystal would distort at 0 K. These values are for the structure as given.", "The values with spin–orbit coupling rest on a further run, with no atom moved. All the others leave it out. The states at the Fermi level that it has with the coupling are averaged over about 0.1 eV, and the mesh of k-points doesn't resolve so few.", "With a gap as narrow as this crystal's, r²SCAN can put the wrong valley lowest, as it does in Ge.", "Through its 12 O, Ba1 shares faces with 6 Ba and 8 In, and corners with 12 Ba. Through its 4 O and 4 Te, Ba2 shares faces with 6 Ba, edges with 4 Ba and 4 In, and corners with 12 Ba. Through its 5 O, In shares faces with 4 Ba, edges with 4 Ba, and corners with 5 In (In–O–In 166 to 180°).", "The formation energy is relative to bcc Ba, tetragonal In, O₂ molecules and trigonal Te.", "No moments survive from a start with parallel spins.", "The band gap is direct, at Γ.", "With spin–orbit coupling any gap is at most 0.04 eV."]}, "run_times": {"relaxation_and_ground_state": ["r²SCAN single point, 5 runs (11 atoms): from 8 s (64 k-points, light settings) to 12 s (196 k-points) on 4 vCPUs (AMD EPYC), summing to 51 s.", "r²SCAN relaxation (11 atoms, 100 k-points, 6 steps): 18 s on 4 vCPUs (AMD EPYC).", "r²SCAN single point with band energies, 3 runs (11 atoms, 100 k-points): from 10 s (bands at 3 k-points) to 20 s (bands at 78 k-points) on 4 vCPUs (AMD EPYC), summing to 40 s.", "r²SCAN+SOC single point with band energies (11 atoms, 64 k-points, bands at 10 k-points): 10 s on 16 vCPUs (AMD EPYC).", "r²SCAN+SOC single point with density of states (11 atoms, 147 k-points, 1,176-point k-mesh for the density of states): 51 s on 16 vCPUs (AMD EPYC).", "Together these used 24 vCPU-minutes."]}}